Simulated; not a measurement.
{"formula": "CsDyVBr6", "space_group": "P312", "property": "magnetic ground state among collinear orders", "method": {"name": "r²SCAN+U+rVV10 (U = 1 eV on V)", "program": "our DFT code", "known_error": "On oxides and halides with a U in our tests, it told rightly whether a magnet has a net moment or is an antiferromagnet in 158 of 184, missed measured ordered moments by 0.3 μB on average, and gave an order to 10 of 11 that really have none. Its competing phases and elements may have used any of our builds. Put on one zero, their energies agreed within 0.13 meV per atom in nine of ten, but about one magnetic run in fifty ended in another state."}, "notes": ["The moments are spins alone, and a site's is that within a sphere whose radius is about 0.4 of its atom's shortest bond.", "Dy is calculated as trivalent, with its 4f electrons held in the core, so their moment and levels are left out. Its PAW file is pslibrary's, regenerated with an added f projector that was set by agreement with VASP.", "In our tests on five chlorides and bromides, the gap in r²SCAN with a U was up to 1.5 eV too narrow."], "caution": "Some of these results are doubtful; see the notes after them.", "structure": {"cell": {"a": 6.945, "c": 8.193}, "sites": [["Cs", "1a", 0, 0, 0], ["Dy", "1d", "1/3", "2/3", 0.5], ["V", "1f", "2/3", "1/3", 0.5], ["Br", "6l", 0.3681, 0.0141, 0.3086]], "relaxed_in": "r²SCAN+U+rVV10 (U = 1 eV on V)", "starting_structure": "a calculated one from the Alexandria database"}, "values": {"magnetic_order_without_4f_moments": "ferromagnetic", "kind_of_order_is_decided_in_this_method": false, "net_moment_without_4f_moments_μB_per_formula_unit": 3.0, "magnetisation_without_4f_moments_T": 0.1, "site_moments_without_4f_moments_μB": {"V": 2.59}, "list_of_orders": [{"order": "spins opposed in none of the V–V pairs at 6.94 Å and all at 8.19 Å", "energy_meV_per_magnetic_atom": 0.0}, {"order": "parallel spins", "energy_meV_per_magnetic_atom": 0}, {"order": "spins opposed in 2/3 of the V–V pairs at 6.94 Å and none at 8.19 Å", "energy_meV_per_magnetic_atom": 0.2}, {"order": "spins opposed in 2/3 of the V–V pairs at 6.94 Å and all at 8.19 Å", "energy_meV_per_magnetic_atom": 0.2}]}, "ground_state": {"method": "r²SCAN+U+rVV10", "program": "our DFT code", "energy_above_hull_meV_per_atom": 53}, "notes_on_the_results": {"notes": ["By their coarse meshes of k-points, the list's energies can be several meV off.", "The magnetic order is undecided, since the lowest states are too close to rank with confidence. One of them has opposed spins and no net moment, and the values are for another.", "This is the lowest state found from five collinear starts. The list's distances and energies, per V, are from rougher runs with fewer k-points, on the structure relaxed from parallel spins. With the full k-points, and relaxed only where that promised a gain, the best other state lies within 0.1 meV per V of it. In the rougher runs, an opposed order at +0.2 meV per V has a gap in r²SCAN+U+rVV10 that is 0.08 eV wider than parallel spins'. The list leaves out the state without moments, which lies at +3087."]}}